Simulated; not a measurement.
{"formula": "InSiTe3", "space_group": "C2/m", "property": "point defect", "of": {"defect": "Te vacancy", "site": ["Te", "4i", 0.2461, 0, 0.2591]}, "method": {"name": "DD-RSH-CAM supercell at one k-point, with the atoms held where r²SCAN+rVV10 left them after a search in PBEsol, and corrected for its size", "program": "VASP 6.6.1, with our DFT code for the band gap and the permittivities, and pydefect 0.10.1 for the correction", "known_error": "Seven anion vacancies' levels were 0.2 eV from measured ones on average."}, "notes": ["Charges from +2 to −2 were calculated, in a supercell of 50 atoms whose images lie 11.9 Å apart. There, at one mean-value k-point, away from Γ, VASP relaxed 16 defect structures with PBEsol, and then, with r²SCAN+rVV10, the best at each charge that the defect held. A relaxation stops, often at its first step in the second functional, once it is predicted to gain under 4 meV more in the first or 8 meV in the second, and that gain is counted. One that runs out of steps may have up to 50 meV left. The size correction (after Kumagai and Oba) uses a static permittivity of 8 to 20 by axis. Of two sites it is on the one that is lowest at a charge of 0, by 0.00 eV in PBEsol. Its other charges were started only there, and on another site its levels may differ.", "The remaining notes are on the crystal's structure and ground state.", "Without spin–orbit coupling, a narrow gap in r²SCAN+rVV10 of a compound of Sb, Te, Hg or Tl can be too wide as well as too narrow.", "With spin–orbit coupling a gap in r²SCAN+rVV10 is usually too narrow, so it needn't be nearer the real one than the gap without."], "structure": {"cell": {"a": 7.067, "b": 12.245, "c": 7.675, "beta": 107.58}, "sites": [["In", "4g", 0, 0.1669, 0], ["Si", "4i", 0.4477, 0, 0.8418], ["Te", "4i", 0.2461, 0, 0.2591], ["Te", "8j", 0.2449, 0.1696, 0.7413]], "relaxed_in": "r²SCAN+rVV10", "starting_structure": "a calculated one from the Alexandria database"}, "values": {"host_band_gap_eV": 1.21, "stable_charges": [2, 0], "further_charges_may_be_stable": true, "transition_levels": [{"charges": "+2/0", "above_valence_band_eV": 0.42, "below_conduction_band_eV": 0.8}]}, "ground_state": {"method": "r²SCAN+rVV10", "program": "our DFT code", "energy_above_hull_meV_per_atom": 0, "magnetic_order": "none"}, "notes_on_the_results": {"notes": ["VASP then ran DD-RSH-CAM on three of the defect's structures and on the perfect cell, with the atoms held. Those are the states that were stable in r²SCAN or might become so, and the hybrid hasn't tested any other charge. The valence-band top is the perfect cell's highest level, moved by r²SCAN's step from its k-point to the true top, and the gap of 1.2 eV is DD-RSH-CAM's by our DFT code. These values leave out spin–orbit coupling, which narrows the ground state's gap by 0.14 eV. DD-RSH-CAM's share of exact exchange falls from 100% at short range to 10% at long range, which is the inverse of the crystal's electronic permittivity, and is half way between at 0.4 Å.", "As the Fermi level rises through the gap, the defect's charge goes from +2 to 0. (+2/0) lies 0.42 eV above the valence-band top and 0.80 eV below the conduction-band bottom. It takes more than one electron at once, but there the charge +1 lies 0.03 eV higher, so near that a negative U isn't shown. No negative state was found to be stable in the gap.", "Counting from the valence-band top, the study from r²SCAN+rVV10's energies, in HSE06's gap of 1.1 eV, has (+2/+1) at 0.30 eV; (+1/0) at 0.31 eV. That puts (+2/+1) 0.80 eV and (+1/0) 0.79 eV below HSE06's conduction-band bottom.", "At a charge of 0, its nearest Si (at first 2.51 Å away) moves about 0.45 Å inwards, and its 2 nearest In (at first 3.01 Å away) move about 0.3 Å outwards. At a charge of +2, its nearest Si (at first 2.51 Å away) moves about 0.6 Å outwards, and its 2 nearest In (at first 3.01 Å away) move about 0.35 Å outwards."]}, "run_times": {"this_property": ["Our DFT code, r²SCAN DFPT permittivity and Born charges with their ground state (10 atoms, 80 k-points, 7×7×7 k-mesh for the density and further k-points of its own for the field's response): 2.8 min on 16 vCPUs (AMD EPYC).", "Our DFT code, RPA@r²SCAN dielectric matrix at one q-point with its ground state (10 atoms, 3 k-points, 1,321 empty bands, 150 eV screening cutoff): 30 s on 16 vCPUs (AMD EPYC).", "Our DFT code, DD-RSH-CAM single point (10 atoms, 48 k-points): 76 s on 16 vCPUs (AMD EPYC).", "Our DFT code, DD-RSH-CAM's screened stand-in single point with band energies (10 atoms, 48 k-points, bands at 5 k-points): 3.7 min on 16 vCPUs (AMD EPYC).", "Our DFT code, r²SCAN single point, 2 runs (10 atoms): 6 s (30 k-points) and 16 s (135 k-points) on 4 vCPUs (AMD EPYC).", "Our DFT code, r²SCAN single point with band energies (10 atoms, 80 k-points, bands at 131 k-points): 10 s on 16 vCPUs (AMD EPYC).", "Our DFT code, r²SCAN single point with band energies, 2 runs (10 atoms, 80 k-points): 12 s (bands at 35 k-points) and 12 s (bands at 30 k-points) on 4 vCPUs (AMD EPYC).", "Our DFT code, HSE06 single point with band energies (10 atoms, 48 k-points, bands at 5 k-points): 2.3 min on 16 vCPUs (AMD EPYC).", "Our DFT code, r²SCAN single point with band energies (10 atoms, 4×4×4 k-mesh, bands at 4 k-points): 12 s on 4 vCPUs (AMD EPYC).", "Our DFT code, r²SCAN DFPT Γ-point phonons, permittivity and Born charges with their ground state (10 atoms, 80 k-points, 7×7×7 k-mesh for the density and further k-points of its own for the field's response): 2.3 min on 16 vCPUs (AMD EPYC).", "pydefect, finite-size charge corrections, 17 runs: 2 to 3 s each on 4 vCPUs, summing to 44 s.", "Its runs, timed or not, include those on the perfect crystal, and the semilocal search for the defect's structures."]}}